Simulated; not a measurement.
{"formula": "ZnCo(HPO3)2·5H2O", "space_group": "P-1", "property": "effective masses", "method": {"name": "r²SCAN+U without spin–orbit coupling or phonons, as the bare bands' conductivity masses, averaged over each edge's carriers at 300 K", "program": "The DFT code and BoltzTraP2 26.3.1"}, "notes": ["A carrier's mass is the harmonic mean over directions.", "The distance to the next band is the least at one k-point, among the states within 0.1 eV of the edge.", "A density-of-states mass is that of one band with both spins which would hold as many carriers.", "The moments are held in their order, which a real crystal may have lost at 300 K. Another order, even of nearly the same energy, can halve or double a heavy mass.", "Values are capped at 50 mₑ. A heavier mass is only rough, and the interpolation's noise can make it far too light.", "These masses can depend strongly on the U, and with the same U two codes differed by a quarter in one of our tests. Real carriers in such a crystal may hop as small polarons, which are left out.", "Coordinates of k are in the reciprocal axes of the conventional cell.", "The remaining notes are on the crystal's structure and ground state.", "In our tests on oxides, the gap in r²SCAN with a U missed measured ones by 0.5 eV on average, and was about as often too wide as too narrow.", "r²SCAN+U can choose the wrong magnetic order, or give one to a crystal that really has none."], "caution": "Some of these results are doubtful; see the notes after them.", "structure": {"cell": {"a": 7.488, "b": 7.602, "c": 9.411, "alpha": 88.89, "beta": 89.16, "gamma": 88.07}, "sites": [["Zn", "2i", -0.0014, 0.5022, 0.75], ["Co", "1a", 0, 0, 0], ["Co", "1h", 0.5, 0.5, 0.5], ["H", "2i", 0.0524, 0.8869, 0.2702], ["H", "2i", 0.0486, 0.0928, 0.2575], ["H", "2i", 0.2082, 0.1104, 0.4881], ["H", "2i", 0.2389, 0.2364, 0.9298], ["H", "2i", 0.2519, 0.7411, 0.594], ["H", "2i", 0.3402, 0.0613, 0.8864], ["H", "2i", 0.3675, 0.0163, 0.2105], ["H", "2i", 0.3928, 0.5885, 0.2449], ["H", "2i", 0.3993, 0.6782, 0.9722], ["H", "2i", 0.3982, 0.4153, 0.7637], ["H", "2i", 0.4323, 0.8269, 0.6358], ["H", "2i", 0.483, 0.8789, 0.2913], ["P", "2i", 0.1218, 0.2774, 0.4909], ["P", "2i", 0.2268, 0.6115, 0.9851], ["O", "2i", 0.0131, 0.7207, 0.633], ["O", "2i", 0.0295, 0.2875, 0.6368], ["O", "2i", 0.0955, 0.9859, 0.2115], ["O", "2i", 0.0873, 0.7534, 0.9536], ["O", "2i", 0.2159, 0.4682, 0.8711], ["O", "2i", 0.2176, 0.5332, 0.1364], ["O", "2i", 0.2529, 0.1114, 0.954], ["O", "2i", 0.2523, 0.4206, 0.4624], ["O", "2i", 0.3798, 0.7425, 0.573], ["O", "2i", 0.4869, -0.0032, 0.2485], ["O", "2i", 0.4995, 0.6243, 0.2955]], "relaxed_in": "r²SCAN+U (U = 2.3 eV on Co)", "starting_structure": "a calculated one from the Materials Project"}, "values": {"electron_mass_mₑ": "over 50", "electron_masses_by_direction_mₑ": {"at 6° from c": "over 50", "at 20° from [110]": "over 50", "at 19° from [1−10]": "over 50"}, "electron_density_of_states_mass_mₑ": 21, "effective_density_of_conduction_states_at_300_K_per_cm3": 2.5e+21, "conduction_bottom_at": "Γ", "distance_to_the_next_conduction_band_of_its_spin_eV": 0.0, "distance_to_the_conduction_bottom_of_the_other_spin_eV": 0.96, "hole_mass_mₑ": "over 50", "hole_masses_by_direction_mₑ": {"at 5° from b": "over 50", "at 5° from the normal to the bc plane": "over 50", "along c": "over 50"}, "hole_density_of_states_mass_mₑ": 17, "effective_density_of_valence_states_at_300_K_per_cm3": 1.7e+21, "valence_top_at": "zone-boundary point k = (0.5, 0, 0)", "distance_to_the_next_valence_band_of_its_spin_eV": 0.0, "distance_to_the_valence_top_of_the_other_spin_eV": 0.46}, "ground_state": {"method": "r²SCAN+U", "program": "dft", "energy_above_hull_meV_per_atom": 12, "magnetic_order": "ferromagnetic", "kind_of_order_is_decided_in_this_method": false}, "notes_on_the_results": {"notes": ["The conduction band comes within 0.02 eV of its bottom at the zone-boundary point k = (0.5, 0, 0.5) too.", "Electrons, whose edge lies at Γ: 890 mₑ at 6° from c, 1300 at 20° from [110] and 1800 at 19° from [1−10], with a harmonic mean of 1200. Their band comes within 0.02 eV of that edge at the zone-boundary point k = (0.5, 0, 0.5), where the gap counts as direct. Their density-of-states mass, that of one band with both spins which would hold as many carriers as all their valleys do, is 21.4 mₑ. At the edge's own wavevector, the next band of its spin lies 0.02 eV higher. Among the states within 0.1 eV of the edge, that vertical distance falls to zero. The other spin's edge lies about 0.96 eV higher.", "The valence band comes within 0.02 eV of its top at the zone-boundary point k = (0.5, 0, 0.5) too.", "Holes, whose edge lies at the zone-boundary point k = (0.5, 0, 0): 62 mₑ at 5° from b, 86 at 5° from the normal to the bc plane and 1800 along c, with a harmonic mean of 110. Their band comes within 0.02 eV of that edge at the zone-boundary point k = (0.5, 0, 0.5), where the gap counts as direct. Their density-of-states mass, that of one band with both spins which would hold as many carriers as all their valleys do, is 16.8 mₑ. At the edge's own wavevector, the next band of its spin lies 0.04 eV lower. Among the states within 0.1 eV of the edge, that vertical distance falls to zero. The other spin's edge lies about 0.46 eV lower.", "The remaining notes are on the crystal's structure and ground state.", "The lowest calculated mixture of competing phases rests on the fitted energy of Co, with which that metal's compounds are usually off by 0.1 eV for each of its atoms, and seldom by over 0.3. Alloys and other metal-rich compounds of Co are left out in r²SCAN+U, and one of them might lower the mixture.", "The magnetic order is undecided, since the lowest states are too close to rank with confidence. The spins lie 7.0 Å or more apart and hardly couple, so they would be paramagnetic at all but the lowest temperatures."], "on_the_method": {"known_error": "We have no test on magnets or on bands as narrow as its electrons' and holes', whose masses depend strongly on the functional and the U, and whose real carriers often hop as small polarons."}}, "run_times": {"this_property": ["r²SCAN+U single point with band energies, 5 runs (54 atoms, 72 k-points, spin-polarised): from 38 s (bands at 1 k-point) to 3.2 min (bands at 320 k-points) on 16 vCPUs (AMD EPYC), summing to 8.9 min.", "BoltzTraP2, band interpolation and Boltzmann transport (54 atoms, 7 bands, 50 irreducible k-points): 3 s on 4 vCPUs (AMD EPYC).", "Together these used 2.4 vCPU-hours."]}}